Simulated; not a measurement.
{"formula": "Nd2Ru3Ge5", "space_group": "Ibam", "property": "optical response and colour of a metal", "method": {"name": "r²SCAN", "program": "our DFT code", "known_error": "In our tests on 21 metals, its reflectance near 633 nm missed the measured one by 4 percentage points in the median, but by 19 to 28 in copper, TiN and AuAl₂, and in an earlier test by 38 in VN."}, "notes": ["The spectrum is that of independent particles, without local fields or spin–orbit coupling. The free electrons' damping isn't calculated, but taken as 0.1 eV. The transitions between bands are smeared by 0.1 eV, and their lifetimes, which would smooth peaks and dips, are left out.", "A reflectance is a flat surface's at normal incidence, and the colour is that of its mirror reflection in daylight. They and ε are means over polarisations. The film is free-standing and has that mean ε, and the sunlight is AM1.5G. The sphere is far smaller than the wavelength, and a value for a range is a mean over photon energy. The dip is the lowest clear local minimum from 390 to 750 nm, and its place is only rough.", "The 4f electrons of Nd are held in the core, so every transition from or to them is missing.", "The lowest plasmon is taken as the first energy at which ε₁ rises through zero with an ε₂ under 2, or under 5 if that zero is sharp. The strongest peak of energy loss can lie far higher. Over 8 eV ε₁ often grazes zero, so the plasmon can be many eV wide, and another zero could have counted. Its energy hasn't been tested against measurement.", "The remaining notes are on the crystal's structure and ground state.", "Nd is calculated as trivalent, with its 4f electrons held in the core, so their moment and levels are left out. Its PAW file is pslibrary's, regenerated with an added f projector that was set by agreement with VASP."], "caution": "The crystal's structure or ground state is in some doubt; see the notes after the results.", "values": {"unscreened_plasma_energy_of_free_electrons_eV": 1.53, "least_unscreened_plasma_energy_over_polarisations_eV": 0.97, "polarisation_of_plasmon_and_onset": "along c", "lowest_plasmon_eV": 17.3, "interband_onset_eV": null, "reflectance_percent": {"450 nm": 41, "550 nm": 45, "633 nm": 45, "650 nm": 45}, "permittivity_at_633_nm": {"ε1": 9.3, "ε2": 17}, "dip_in_reflectance": {"wavelength_nm": 450, "reflectance_percent": 41}, "interband_ε2": {"0.5 eV": 41, "0.75 eV": 34, "1 eV": 28, "1.25 eV": 24, "1.5 eV": 18, "2 eV": 17, "3 eV": 14, "5 eV": 11}, "colour_CIELAB": {"L*": 73, "a*": -1, "b*": 3, "C*": 4}, "sunlight_absorbed_by_an_opaque_piece_percent": 51, "daylight_through_a_10_nm_film_percent": 26, "width_of_hyperbolic_range_eV": 0.0, "absorption_of_a_small_sphere_in_water_um2_per_um3": {"400 to 700 nm": 11, "700 to 1350 nm": 5.2}, "mean_interband_ε2_from_800_to_2500_nm": 29}, "structure": {"cell": {"a": 9.948, "b": 12.468, "c": 5.859}, "sites": [["Nd", "8j", 0.2315, 0.3637, 0], ["Ru", "4a", 0, 0, 0.25], ["Ru", "8j", 0.0937, 0.6456, 0], ["Ge", "4b", 0.5, 0, 0.25], ["Ge", "8g", 0, 0.2104, 0.25], ["Ge", "8j", 0.17, 0.0914, 0]], "relaxed_in": "r²SCAN", "starting_structure": "a calculated one from the Open Quantum Materials Database"}, "ground_state": {"method": "r²SCAN", "program": "our DFT code", "energy_above_hull_meV_per_atom": 0, "magnetic_order_without_4f_moments": "none"}, "notes_on_the_results": {"notes": ["The free electrons' plasma energy is 1.53 eV (1.5 along a, 1.0 along b and 1.9 along c). The plasmon is given for light polarised along c, where the crystal conducts best. That polarisation's ε₁ first rises through zero at 0.42 eV, but with an ε₂ of 54 that is too damped to count as a plasmon. The lowest zero that is sharp, or has little loss, is the plasmon at 17.30 eV.", "Up to 8 eV, the mean ε₂ of the transitions between bands has a local peak of 16 at 3.5 eV. For light polarised along c, the ε₂ of the transitions between bands is already over 1 at 0.3 eV, the lowest energy that is looked at, so no onset is given. A clear window, in which it stays under 1 just above the plasmon, is looked for only where the plasmon lies under 5 eV.", "At 633 nm, depending on the polarisation, it reflects 44% along a, 50% along b and 42% along c, a contrast of 8 points.", "The absorption of a small sphere of it in water has no strong, clear peak between 0.5 and 5 eV, but rises to 43 μm² per μm³ by 5 eV. The sphere's plasmon needs ε₁ near −3.5 and a small ε₂.", "From 4.66 eV to 5.70 eV, ε₁ is negative for one polarisation and positive for another, and that is the widest of several such stretches. But to count as hyperbolic it has to be larger in size than ε₂ in both, and no such range is 0.05 eV wide. Within that stretch it comes nearest at 5.36 eV, where ε is 2.0 + 11i along a, 0.20 + 11i along b and −1.1 + 11i along c.", "The remaining notes are on the crystal's structure and ground state.", "Learned potentials relaxed some other structures of this formula and put them higher, and DFT didn't calculate them, so one may still be lower."]}, "run_times": {"this_property": ["Our DFT code, r²SCAN single point with independent-particle optics (20 atoms, 192 k-points, 96-point k-mesh for the optics, 297 bands, k·p interpolation between the k-points): 1.9 min on 16 vCPUs (AMD EPYC)."]}}